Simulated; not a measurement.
{"formula": "Sr2In17", "space_group": "R-3m", "property": "electric field gradients and quadrupole couplings", "method": {"name": "r²SCAN", "program": "dft", "known_error": "In our tests on 74 crystals, 83 quadrupole couplings of various elements lay typically 10% from the measured ones, and within 25% four times in five, though small ones can be far off."}, "notes": ["The gradients are for atoms at rest. Vzz is the tensor's principal value of largest size. A coupling is the size of eQVzz/h, for the isotope's tabulated quadrupole moment Q (Stone, IAEA, INDC(NDS)-0833, 2021). A site's number counts its element's sites in the structure's order.", "Spin–orbit coupling is left out, which can move the gradients at and beside In. In our tests it moved some heavy elements' by next to nothing, and Bi's in Bi₂Se₃ by over half."], "caution": "Some of these results are doubtful; see the notes after them.", "values": {"sites": {"Sr": {"Vzz_1e21_V_per_m2": -0.31, "asymmetry": 0.0, "isotope": "87Sr", "quadrupole_coupling_size_MHz": 2.32, "highest_NQR_line_MHz": 0.387}, "In1": {"Vzz_1e21_V_per_m2": 2.64, "asymmetry": 0.0, "Vzz_axis": "along c", "isotope": "115In", "quadrupole_coupling_size_MHz": 49.3, "highest_NQR_line_MHz": 8.22}, "In2": {"Vzz_1e21_V_per_m2": -13.3, "asymmetry": 0.12, "Vzz_axis": "at 29° to its shortest bond (to In)", "isotope": "115In", "quadrupole_coupling_size_MHz": 249, "highest_NQR_line_MHz": 41.4}, "In3": {"Vzz_1e21_V_per_m2": -9.9, "asymmetry": 0.49, "Vzz_axis": "at right angles to c", "isotope": "115In", "quadrupole_coupling_size_MHz": 185, "highest_NQR_line_MHz": 30.2}, "In4": {"Vzz_1e21_V_per_m2": -8.62, "asymmetry": 0.87, "Vzz_axis": "at 36° to its shortest bond (to In)", "isotope": "115In", "quadrupole_coupling_size_MHz": 161, "highest_NQR_line_MHz": 25.1}}}, "structure": {"cell": {"a": 9.614, "c": 19.732}, "sites": [["Sr", "6c", 0, 0, 0.2832], ["In", "6c", 0, 0, 0.1018], ["In", "9d", 0.5, 0, 0.5], ["In", "18f", 0.2963, 0, 0], ["In", "18h", 0.1208, 0.8792, 0.4438]], "relaxed_in": "r²SCAN", "starting_structure": "a calculated one from the Alexandria database"}, "ground_state": {"method": "r²SCAN", "program": "dft", "energy_above_hull_meV_per_atom": 35, "magnetic_order": "none"}, "notes_on_the_results": {"notes": ["At In1, a coarser mesh of k-points changes the gradient by 8%.", "By Löwdin's projections, In2's p orbital along the axis of Vzz holds 0.73 electrons, and the two across it 0.52 each on average; In3's p orbital along the axis of Vzz holds 0.72 electrons, and the two across it 0.61 each on average; In4's p orbital along the axis of Vzz holds 0.68 electrons, and the two across it 0.60 each on average. These counts move charge from anions to cations, so they compare only between sites with like neighbours, and to about 0.03 electron. In our tests such counts followed large changes of a gradient, but not always those of about 10%.", "At Sr, a coarser mesh of k-points may change the gradient by up to a quarter, or by 0.04 × 10²¹ V/m² where it is small.", "Where the asymmetry is near 1, Vzz's sign and axis say little.", "The remaining notes are on the crystal's structure and ground state.", "The crystal's relaxation moved far from the starting structure."]}, "run_times": {"this_property": ["r²SCAN single point with electric field gradients, 2 runs (19 atoms): 8 s (175 k-points) and 25 s (500 k-points) on 16 vCPUs.", "r²SCAN single point (19 atoms, 175 k-points): 25 s on 16 vCPUs (Intel Xeon).", "Together these used 15 vCPU-minutes."]}}